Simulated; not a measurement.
{"formula": "CaMg4Zn2", "space_group": "R-3m", "property": "Bader charges", "method": {"name": "r²SCAN, with Bader's analysis of the density", "program": "our DFT code", "known_error": "In our tests on over 100 crystals, our DFT code's and VASP's mean charges of an element differed by 0.01 e in the median, and by about 0.3 e at most, in perchlorates, where our DFT code's match a calculation with all the electrons."}, "notes": ["A Bader charge is not an oxidation state: in a salt it's usually smaller, and in an alloy it also counts how the atoms share the space.", "Our own script averages the atoms' charges, and gives any maximum of the density on a bond between two like atoms of a non-metal or metalloid to those atoms.", "Electrons between the atoms, as in an electride, count as an atom's unless the density has a maximum there."], "caution": "The crystal's structure or ground state is in some doubt; see the notes after the results.", "values": {"mean_charges_e": {"Ca": 1.35, "Mg": 1.2, "Zn": -3.07}, "mean_basin_volumes_Å3": {"Ca": 16.1, "Mg": 10.6, "Zn": 48.9}}, "structure": {"cell": {"a": 4.722, "c": 24.269}, "sites": [["Ca", "3a", 0, 0, 0], ["Mg", "6c", 0, 0, 0.1386], ["Mg", "6c", 0, 0, 0.4218], ["Zn", "6c", 0, 0, 0.2548]], "relaxed_in": "r²SCAN", "starting_structure": "a calculated one from the Alexandria database"}, "ground_state": {"method": "r²SCAN", "program": "our DFT code", "energy_above_hull_meV_per_atom": 50, "magnetic_order": "none"}, "notes_on_the_results": {"notes": ["The remaining notes are on the crystal's structure and ground state.", "Another structure of this formula, one from Alexandria in space group Cmmm, lies 34 meV per atom below the crystal."]}, "run_times": {"this_property": ["Our DFT code, r²SCAN single point with Bader charges (7 atoms, 578 k-points): 12 s on 4 vCPUs (AMD EPYC)."]}}